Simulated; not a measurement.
{"formula": "La6C2NSe3", "space_group": "C2/m", "property": "Bader charges", "method": {"name": "r²SCAN, with Bader's analysis of the density", "program": "our DFT code", "known_error": "In our tests on over 100 crystals, our DFT code's and VASP's mean charges of an element differed by 0.01 e in the median, and by about 0.3 e at most, in perchlorates, where our DFT code's match a calculation with all the electrons."}, "notes": ["A Bader charge is not an oxidation state: in a salt it's usually smaller, and in an alloy it also counts how the atoms share the space.", "Our own script averages the atoms' charges, and gives any maximum of the density on a bond between two like atoms of a non-metal or metalloid to those atoms.", "Electrons between the atoms, as in an electride, count as an atom's unless the density has a maximum there."], "structure": {"cell": {"a": 6.931, "b": 12.003, "c": 7.357, "beta": 108.3}, "sites": [["La", "4i", 0.2629, 0, 0.7922], ["La", "8j", 0.2347, 0.1658, 0.2069], ["C", "4g", 0, 0.3336, 0], ["N", "2a", 0, 0, 0], ["Se", "2d", 0, 0.5, 0.5], ["Se", "4h", 0, 0.1678, 0.5]], "relaxed_in": "r²SCAN", "starting_structure": "a calculated one from the Alexandria database"}, "values": {"mean_charges_e": {"La": 1.67, "C": -2.07, "N": -1.85, "Se": -1.35}, "mean_basin_volumes_Å3": {"La": 22.0, "C": 21.9, "N": 19.1, "Se": 31.9}}, "ground_state": {"method": "r²SCAN", "program": "our DFT code", "energy_above_hull_meV_per_atom": 28, "magnetic_order": "none"}, "run_times": {"this_property": ["Our DFT code, r²SCAN single point with Bader charges (12 atoms, 288 k-points): 17 s on 16 vCPUs (AMD EPYC)."]}}